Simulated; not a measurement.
{"series": "The ions of Cu(acac)L (L neutral), in the gas", "what_changes": "the ligand L", "about": "These values are gathered from the members' own records, and the series may have further members that aren't given here. A pair of members is compared in the methods that have both. The methods disagree on it if two put it in opposite orders, each by more than any stated margin, and it's otherwise too close to tell if one is within that margin. Signs are counted likewise. A percentage is null where the mean size is within the margin. Agreement between methods doesn't show that they're right.", "quantities": [{"quantity": "the vertical ionisation energy, in eV", "methods_and_checks": ["Single points in PySCF, in a triple-zeta basis with diffuse functions (quadruple zeta for CCSD(T)), on ωB97X-D3(BJ) structures, with a shared spin–orbit shift and, unless the value is vertical, zero-point energy. A member may never have been made. The check that follows covers only the members that are marked as within it. On 24 measured vertical ionisation energies of transition metals' compounds (d⁰ and d¹⁰ halides and oxides, metallocenes and two carbonyls), ωB97M-V is off by a mean of 0.22 eV (2.3%), which passes the limit of 5% that was set beforehand, as do its trends."], "members": [{"member": "Cu(acac)(C2H4) (L = C2H4, ethylene)", "note": "In r²SCAN-D4, Cu(acac)(C2H4)⁺ at the neutral's structure slid away from the electronic state that it started in.", "ωB97M-V": 8.09, "PBE0-D3(BJ)": 7.97, "r²SCAN-D4": 7.79, "B2GP-PLYP-D3(BJ)": 8.24}, {"member": "Cu(acac)(C2Me2) (L = C2Me2, 2-butyne)", "ωB97M-V": 7.87, "PBE0-D3(BJ)": 7.65, "r²SCAN-D4": 7.43, "B2GP-PLYP-D3(BJ)": 8.02}, {"member": "Cu(acac)(CO) (L = CO, carbonyl)", "note": "In r²SCAN-D4, Cu(acac)(CO)⁺ at the neutral's structure slid away from the electronic state that it started in.", "ωB97M-V": 8.27, "PBE0-D3(BJ)": 8.26, "r²SCAN-D4": 8.0, "B2GP-PLYP-D3(BJ)": 8.44}, {"member": "Cu(acac)(N2) (L = N2, dinitrogen)", "note": "In PBE0-D3(BJ) and r²SCAN-D4, Cu(acac)(N2)⁺ at the neutral's structure slid away from the electronic state that it started in.", "ωB97M-V": 8.15, "PBE0-D3(BJ)": 7.84, "r²SCAN-D4": 7.7, "B2GP-PLYP-D3(BJ)": 8.3}, {"member": "Cu(acac)(CNMe) (L = CNMe, methyl isocyanide)", "note": "The double hybrid lies 0.93 eV outside the other functionals' range for this value. Either side may be wrong, as where one determinant describes a species badly.", "ωB97M-V": 7.39, "PBE0-D3(BJ)": 7.15, "r²SCAN-D4": 6.99, "B2GP-PLYP-D3(BJ)": 8.31}, {"member": "Cu(acac)(PF3) (L = PF3, trifluorophosphine)", "note": "In r²SCAN-D4, Cu(acac)(PF3)⁺ at the neutral's structure slid away from the electronic state that it started in.", "ωB97M-V": 8.33, "PBE0-D3(BJ)": 8.29, "r²SCAN-D4": 7.96, "B2GP-PLYP-D3(BJ)": 8.48}, {"member": "Cu(acac)(PH3) (L = PH3, phosphine)", "note": "The double hybrid lies 0.94 eV outside the other functionals' range for this value. Either side may be wrong, as where one determinant describes a species badly.", "ωB97M-V": 7.71, "PBE0-D3(BJ)": 7.42, "r²SCAN-D4": 7.22, "B2GP-PLYP-D3(BJ)": 8.65}, {"member": "Cu(acac)(PMe3) (L = PMe3, trimethylphosphine)", "note": "The double hybrid lies 0.87 eV outside the other functionals' range for this value. Either side may be wrong, as where one determinant describes a species badly.", "ωB97M-V": 7.23, "PBE0-D3(BJ)": 6.94, "r²SCAN-D4": 6.76, "B2GP-PLYP-D3(BJ)": 8.11}, {"member": "Cu(acac)(NH3) (L = NH3, ammine)", "note": "The double hybrid lies 0.75 eV outside the other functionals' range for this value. Either side may be wrong, as where one determinant describes a species badly.", "ωB97M-V": 7.03, "PBE0-D3(BJ)": 6.76, "r²SCAN-D4": 6.58, "B2GP-PLYP-D3(BJ)": 7.78}, {"member": "Cu(acac)(NMe3) (L = NMe3, trimethylamine)", "note": "The double hybrid lies 0.69 eV outside the other functionals' range for this value. Either side may be wrong, as where one determinant describes a species badly.", "ωB97M-V": 6.8, "PBE0-D3(BJ)": 6.52, "r²SCAN-D4": 6.37, "B2GP-PLYP-D3(BJ)": 7.49}, {"member": "Cu(acac)(py) (L = py, pyridine)", "note": "The double hybrid lies 0.72 eV outside the other functionals' range for this value. Either side may be wrong, as where one determinant describes a species badly.", "ωB97M-V": 6.75, "PBE0-D3(BJ)": 6.51, "r²SCAN-D4": 6.39, "B2GP-PLYP-D3(BJ)": 7.47}, {"member": "Cu(acac)(NCMe) (L = NCMe, acetonitrile)", "note": "The double hybrid lies 0.85 eV outside the other functionals' range for this value. Either side may be wrong, as where one determinant describes a species badly.", "ωB97M-V": 6.95, "PBE0-D3(BJ)": 6.75, "r²SCAN-D4": 6.61, "B2GP-PLYP-D3(BJ)": 7.8}, {"member": "Cu(acac)(OH2) (L = OH2, aqua)", "note": "The double hybrid lies 0.73 eV outside the other functionals' range for this value. Either side may be wrong, as where one determinant describes a species badly.", "ωB97M-V": 7.41, "PBE0-D3(BJ)": 7.14, "r²SCAN-D4": 6.93, "B2GP-PLYP-D3(BJ)": 8.14}, {"member": "Cu(acac)(thf) (L = thf, tetrahydrofuran)", "note": "The double hybrid lies 0.69 eV outside the other functionals' range for this value. Either side may be wrong, as where one determinant describes a species badly.", "ωB97M-V": 6.84, "PBE0-D3(BJ)": 6.58, "r²SCAN-D4": 6.41, "B2GP-PLYP-D3(BJ)": 7.53}, {"member": "Cu(acac)(SMe2) (L = SMe2, dimethyl sulfide)", "note": "The double hybrid lies 0.81 eV outside the other functionals' range for this value. Either side may be wrong, as where one determinant describes a species badly.", "ωB97M-V": 7.27, "PBE0-D3(BJ)": 7.01, "r²SCAN-D4": 6.83, "B2GP-PLYP-D3(BJ)": 8.09}], "agreement": {"margin": 0.05, "all methods": {"on_each_member's_sign": {"agree": 15, "disagree": 0}, "on_each_pair's_order": {"agree": 84, "disagree": 11, "too_close_to_tell": 10}}, "PBE0-D3(BJ) against ωB97M-V": {"on_each_member's_sign": {"agree": 15, "disagree": 0}, "on_each_pair's_order": {"agree": 98, "disagree": 1, "too_close_to_tell": 6}, "mean_difference": -0.22, "mean_absolute_difference_as_percent_of_the_mean_size": 2.9, "mean_absolute_difference_in_changes_between_members_as_percent_of_their_mean_size": 14.4}, "r²SCAN-D4 against ωB97M-V": {"on_each_member's_sign": {"agree": 15, "disagree": 0}, "on_each_pair's_order": {"agree": 97, "disagree": 1, "too_close_to_tell": 7}, "mean_difference": -0.408, "mean_absolute_difference_as_percent_of_the_mean_size": 5.5, "mean_absolute_difference_in_changes_between_members_as_percent_of_their_mean_size": 11.4}, "B2GP-PLYP-D3(BJ) against ωB97M-V": {"on_each_member's_sign": {"agree": 15, "disagree": 0}, "on_each_pair's_order": {"agree": 86, "disagree": 10, "too_close_to_tell": 9}, "mean_difference": 0.584, "mean_absolute_difference_as_percent_of_the_mean_size": 7.8, "mean_absolute_difference_in_changes_between_members_as_percent_of_their_mean_size": 54.1}}}, {"quantity": "the adiabatic ionisation energy, in eV", "methods_and_checks": ["Single points in PySCF, in a triple-zeta basis with diffuse functions (quadruple zeta for CCSD(T)), on ωB97X-D3(BJ) structures, with a shared spin–orbit shift and, unless the value is vertical, zero-point energy. A member may never have been made. Each ion has the lowest form that any start reached. Other isomers weren't searched for, and may lie lower. The check that follows covers only the members that are marked as within it. On 23 measured adiabatic ionisation energies of transition metals' compounds (small oxides, carbonyls, Cp compounds and three monofluorides), ωB97M-V is off by a mean of 0.22 eV (2.9%), which passes the limit of 5% that was set beforehand, as do its trends."], "members": [{"member": "Cu(acac)(C2H4) (L = C2H4, ethylene)", "ωB97M-V": 7.69, "PBE0-D3(BJ)": 7.7, "r²SCAN-D4": 7.77, "B2GP-PLYP-D3(BJ)": 7.87}, {"member": "Cu(acac)(C2Me2) (L = C2Me2, 2-butyne)", "note": "The double hybrid lies 0.82 eV outside the other functionals' range for this value. Either side may be wrong, as where one determinant describes a species badly.", "ωB97M-V": 7.21, "PBE0-D3(BJ)": 7.06, "r²SCAN-D4": 7.03, "B2GP-PLYP-D3(BJ)": 8.03}, {"member": "Cu(acac)(CO) (L = CO, carbonyl)", "note": "In r²SCAN-D4 the adiabatic ionisation energy is above the vertical one, by up to 0.11 eV in electronic energy, which a method's own lowest structures and states couldn't give. These are single points on ωB97X-D3(BJ)'s, so at least one of the two values is poor there.", "ωB97M-V": 7.86, "PBE0-D3(BJ)": 7.91, "r²SCAN-D4": 8.05, "B2GP-PLYP-D3(BJ)": 8.07}, {"member": "Cu(acac)(N2) (L = N2, dinitrogen)", "note": "In r²SCAN-D4 the adiabatic ionisation energy is above the vertical one, by up to 0.31 eV in electronic energy, which a method's own lowest structures and states couldn't give. These are single points on ωB97X-D3(BJ)'s, so at least one of the two values is poor there.", "ωB97M-V": 7.75, "PBE0-D3(BJ)": 7.81, "r²SCAN-D4": 7.95, "B2GP-PLYP-D3(BJ)": 7.93}, {"member": "Cu(acac)(CNMe) (L = CNMe, methyl isocyanide)", "note": "The double hybrid lies 0.77 eV outside the other functionals' range for this value. Either side may be wrong, as where one determinant describes a species badly.", "ωB97M-V": 6.89, "PBE0-D3(BJ)": 6.75, "r²SCAN-D4": 6.75, "B2GP-PLYP-D3(BJ)": 7.67}, {"member": "Cu(acac)(PF3) (L = PF3, trifluorophosphine)", "ωB97M-V": 7.88, "PBE0-D3(BJ)": 7.88, "r²SCAN-D4": 7.98, "B2GP-PLYP-D3(BJ)": 8.05}, {"member": "Cu(acac)(PH3) (L = PH3, phosphine)", "note": "The double hybrid lies 0.71 eV outside the other functionals' range for this value. Either side may be wrong, as where one determinant describes a species badly.", "ωB97M-V": 7.19, "PBE0-D3(BJ)": 6.97, "r²SCAN-D4": 6.91, "B2GP-PLYP-D3(BJ)": 7.9}, {"member": "Cu(acac)(PMe3) (L = PMe3, trimethylphosphine)", "note": "The double hybrid lies 0.69 eV outside the other functionals' range for this value. Either side may be wrong, as where one determinant describes a species badly.", "ωB97M-V": 6.62, "PBE0-D3(BJ)": 6.39, "r²SCAN-D4": 6.33, "B2GP-PLYP-D3(BJ)": 7.31}, {"member": "Cu(acac)(NH3) (L = NH3, ammine)", "note": "The double hybrid lies 0.65 eV outside the other functionals' range for this value. Either side may be wrong, as where one determinant describes a species badly.", "ωB97M-V": 6.58, "PBE0-D3(BJ)": 6.35, "r²SCAN-D4": 6.22, "B2GP-PLYP-D3(BJ)": 7.23}, {"member": "Cu(acac)(NMe3) (L = NMe3, trimethylamine)", "note": "The double hybrid lies 0.61 eV outside the other functionals' range for this value. Either side may be wrong, as where one determinant describes a species badly.", "ωB97M-V": 6.36, "PBE0-D3(BJ)": 6.12, "r²SCAN-D4": 6.0, "B2GP-PLYP-D3(BJ)": 6.97}, {"member": "Cu(acac)(py) (L = py, pyridine)", "note": "The double hybrid lies 0.64 eV outside the other functionals' range for this value. Either side may be wrong, as where one determinant describes a species badly.", "ωB97M-V": 6.32, "PBE0-D3(BJ)": 6.11, "r²SCAN-D4": 6.03, "B2GP-PLYP-D3(BJ)": 6.96}, {"member": "Cu(acac)(NCMe) (L = NCMe, acetonitrile)", "note": "The double hybrid lies 0.72 eV outside the other functionals' range for this value. Either side may be wrong, as where one determinant describes a species badly.", "ωB97M-V": 6.52, "PBE0-D3(BJ)": 6.37, "r²SCAN-D4": 6.31, "B2GP-PLYP-D3(BJ)": 7.24}, {"member": "Cu(acac)(OH2) (L = OH2, aqua)", "note": "The double hybrid lies 0.62 eV outside the other functionals' range for this value. Either side may be wrong, as where one determinant describes a species badly. Cu(acac)(OH2)⁺ keeps 1 imaginary mode, of up to 132i cm⁻¹, which pushing the atoms that way didn't remove.", "ωB97M-V": 6.74, "PBE0-D3(BJ)": 6.51, "r²SCAN-D4": 6.36, "B2GP-PLYP-D3(BJ)": 7.36}, {"member": "Cu(acac)(thf) (L = thf, tetrahydrofuran)", "ωB97M-V": 6.36, "PBE0-D3(BJ)": 6.13, "r²SCAN-D4": 5.96, "B2GP-PLYP-D3(BJ)": 6.95}, {"member": "Cu(acac)(SMe2) (L = SMe2, dimethyl sulfide)", "note": "The double hybrid lies 0.67 eV outside the other functionals' range for this value. Either side may be wrong, as where one determinant describes a species badly.", "ωB97M-V": 6.71, "PBE0-D3(BJ)": 6.5, "r²SCAN-D4": 6.39, "B2GP-PLYP-D3(BJ)": 7.38}], "agreement": {"margin": 0.05, "all methods": {"on_each_member's_sign": {"agree": 15, "disagree": 0}, "on_each_pair's_order": {"agree": 87, "disagree": 3, "too_close_to_tell": 15}}, "PBE0-D3(BJ) against ωB97M-V": {"on_each_member's_sign": {"agree": 15, "disagree": 0}, "on_each_pair's_order": {"agree": 96, "disagree": 0, "too_close_to_tell": 9}, "mean_difference": -0.141, "mean_absolute_difference_as_percent_of_the_mean_size": 2.3, "mean_absolute_difference_in_changes_between_members_as_percent_of_their_mean_size": 18.3}, "r²SCAN-D4 against ωB97M-V": {"on_each_member's_sign": {"agree": 15, "disagree": 0}, "on_each_pair's_order": {"agree": 93, "disagree": 1, "too_close_to_tell": 11}, "mean_difference": -0.176, "mean_absolute_difference_as_percent_of_the_mean_size": 3.6, "mean_absolute_difference_in_changes_between_members_as_percent_of_their_mean_size": 36.0}, "B2GP-PLYP-D3(BJ) against ωB97M-V": {"on_each_member's_sign": {"agree": 15, "disagree": 0}, "on_each_pair's_order": {"agree": 90, "disagree": 2, "too_close_to_tell": 13}, "mean_difference": 0.549, "mean_absolute_difference_as_percent_of_the_mean_size": 7.9, "mean_absolute_difference_in_changes_between_members_as_percent_of_their_mean_size": 38.3}}}, {"quantity": "the adiabatic electron affinity, in eV"}, {"quantity": "the peak of the total cross section for ionisation by electrons, in Å²", "methods_and_checks": ["The binary-encounter-Bethe (BEB) model, on PySCF's Hartree–Fock orbitals with its threshold moved to DFT's ionisation energy, or on G₀W₀'s levels from ωB97X-D3(BJ). Both have core potentials beyond Ne. On 1 measured peak cross section of a transition metal's compound, BEB on Hartree–Fock's levels is off by 0.30 Å² (2.0%), but that is too few to judge."], "members": [{"member": "Cu(acac)(C2H4) (L = C2H4, ethylene)", "BEB on Hartree–Fock's levels": 20.6, "BEB on G₀W₀'s levels": 25.0}, {"member": "Cu(acac)(C2Me2) (L = C2Me2, 2-butyne)", "BEB on Hartree–Fock's levels": 24.9, "BEB on G₀W₀'s levels": 29.7}, {"member": "Cu(acac)(CO) (L = CO, carbonyl)", "BEB on Hartree–Fock's levels": 18.3, "BEB on G₀W₀'s levels": 22.2}, {"member": "Cu(acac)(N2) (L = N2, dinitrogen)", "BEB on Hartree–Fock's levels": 18.7, "BEB on G₀W₀'s levels": 22.7}, {"member": "Cu(acac)(CNMe) (L = CNMe, methyl isocyanide)", "BEB on Hartree–Fock's levels": 22.7, "BEB on G₀W₀'s levels": 27.4}, {"member": "Cu(acac)(PF3) (L = PF3, trifluorophosphine)", "BEB on Hartree–Fock's levels": 20.4, "BEB on G₀W₀'s levels": 24.9}, {"member": "Cu(acac)(PH3) (L = PH3, phosphine)", "BEB on Hartree–Fock's levels": 20.7, "BEB on G₀W₀'s levels": 25.0}, {"member": "Cu(acac)(PMe3) (L = PMe3, trimethylphosphine)", "BEB on Hartree–Fock's levels": 28.2, "BEB on G₀W₀'s levels": 33.9}, {"member": "Cu(acac)(NH3) (L = NH3, ammine)", "BEB on Hartree–Fock's levels": 20.2, "BEB on G₀W₀'s levels": 24.5}, {"member": "Cu(acac)(NMe3) (L = NMe3, trimethylamine)", "BEB on Hartree–Fock's levels": 27.2, "BEB on G₀W₀'s levels": 32.5}, {"member": "Cu(acac)(py) (L = py, pyridine)", "BEB on Hartree–Fock's levels": 28.4, "BEB on G₀W₀'s levels": 34.4}, {"member": "Cu(acac)(NCMe) (L = NCMe, acetonitrile)", "BEB on Hartree–Fock's levels": 23.3, "BEB on G₀W₀'s levels": 28.0}, {"member": "Cu(acac)(OH2) (L = OH2, aqua)", "BEB on Hartree–Fock's levels": 19.1, "BEB on G₀W₀'s levels": 23.1}, {"member": "Cu(acac)(thf) (L = thf, tetrahydrofuran)", "BEB on Hartree–Fock's levels": 28.1, "BEB on G₀W₀'s levels": 33.6}, {"member": "Cu(acac)(SMe2) (L = SMe2, dimethyl sulfide)", "BEB on Hartree–Fock's levels": 25.2, "BEB on G₀W₀'s levels": 30.5}], "agreement": {"BEB on G₀W₀'s levels against BEB on Hartree–Fock's levels": {"on_each_member's_sign": {"agree": 15, "disagree": 0}, "on_each_pair's_order": {"agree": 104, "disagree": 0, "too_close_to_tell": 1}, "mean_difference": 4.76, "mean_absolute_difference_as_percent_of_the_mean_size": 20.6, "mean_absolute_difference_in_changes_between_members_as_percent_of_their_mean_size": 17.9}}}, {"quantity": "the mean static electronic polarisability, in Å³", "methods_and_checks": ["ωB97M-V without its VV10 term, in PySCF, with all electrons in x2c-TZVPPall and diffuse functions. The polarisability is the electronic part alone, from the dipole in small static fields. The check that follows covers only the members that are marked as within it. On 16 measured polarisabilities (of hydrides, halides, three metallocenes and OsO4), ωB97M-V is off by a mean of 0.31 Å³ (3.6%), which passes the limit of 6% that was set beforehand, as do its trends."], "members": [{"member": "Cu(acac)(C2H4) (L = C2H4, ethylene)", "ωB97M-V": 18.0}, {"member": "Cu(acac)(C2Me2) (L = C2Me2, 2-butyne)", "ωB97M-V": 21.3}, {"member": "Cu(acac)(CO) (L = CO, carbonyl)", "ωB97M-V": 16.3}, {"member": "Cu(acac)(N2) (L = N2, dinitrogen)", "ωB97M-V": 16.4}, {"member": "Cu(acac)(CNMe) (L = CNMe, methyl isocyanide)", "ωB97M-V": 19.5}, {"member": "Cu(acac)(PF3) (L = PF3, trifluorophosphine)", "ωB97M-V": 17.8}, {"member": "Cu(acac)(PH3) (L = PH3, phosphine)", "ωB97M-V": 18.4}, {"member": "Cu(acac)(PMe3) (L = PMe3, trimethylphosphine)", "ωB97M-V": 23.9}, {"member": "Cu(acac)(NH3) (L = NH3, ammine)", "ωB97M-V": 16.0}, {"member": "Cu(acac)(NMe3) (L = NMe3, trimethylamine)", "ωB97M-V": 21.3}, {"member": "Cu(acac)(py) (L = py, pyridine)", "ωB97M-V": 24.0}, {"member": "Cu(acac)(NCMe) (L = NCMe, acetonitrile)", "ωB97M-V": 19.4}, {"member": "Cu(acac)(OH2) (L = OH2, aqua)", "ωB97M-V": 15.3}, {"member": "Cu(acac)(thf) (L = thf, tetrahydrofuran)", "ωB97M-V": 21.7}, {"member": "Cu(acac)(SMe2) (L = SMe2, dimethyl sulfide)", "ωB97M-V": 21.3}]}]}